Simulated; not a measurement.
{"formula": "Sc3CoNi8", "space_group": "R3m", "property": "magnetic ground state among collinear orders", "method": {"name": "r²SCAN", "program": "dft", "known_error": "On metals of V to Ni other than oxides and halides in our tests, it told rightly whether a magnet has a net moment or is an antiferromagnet in 82 of 96, made strong magnets' net moments 14% too large on average, and gave moments to 13 of 22 that have no magnetic order. Its competing phases and elements may have used any of our builds. Put on one zero, their energies agreed within 0.13 meV per atom in nine of ten, but about one magnetic run in fifty ended in another state."}, "notes": ["The moments are spins alone, and a site's is that within a sphere whose radius is about 0.4 of its atom's shortest bond.", "A label such as Sc1 counts that element's sites, in the structure's order.", "Moments that are too large can reverse the polarisation's sign, as they do in iron.", "r²SCAN puts the magnetic metals Cr, Fe and Co too low in energy beside many of their compounds, so one that has been made can seem unstable, most of all where that element is among its competing phases.", "In our tests r²SCAN made most magnetic metals' net moments too large, a few by over half. A weak moment can be several times too large, and even a large one may not be real."], "caution": "Some of these results are doubtful; see the notes after them.", "values": {"magnetic_order": "ferromagnetic", "kind_of_order_is_decided_in_this_method": true, "net_moment_μB_per_formula_unit": 3.04, "magnetisation_T": 0.23, "site_moments_μB": {"Sc1": -0.12, "Sc2": -0.09, "Sc3": -0.1, "Co": 1.87, "Ni1": 0.33, "Ni2": 0.22, "Ni3": 0.24, "Ni4": 0.26}, "spin_polarisation_at_fermi_level_percent": -52, "list_of_orders": [{"order": "parallel spins", "energy_meV_per_magnetic_atom": 0}, {"order": "spins opposed in none of the Co–Co pairs at 4.77 Å and half at 8.30 Å", "energy_meV_per_magnetic_atom": 12.9}, {"order": "spins opposed in none of the Co–Co pairs at 4.77 Å and all at 8.30 Å", "energy_meV_per_magnetic_atom": 22}, {"order": "spins opposed in 2/3 of the Co–Co pairs at 4.77 Å and 1/3 at 8.30 Å", "energy_meV_per_magnetic_atom": 69}]}, "structure": {"cell": {"a": 4.77, "c": 23.485}, "sites": [["Sc", "3a", 0, 0, 0], ["Sc", "3a", 0, 0, 0.13], ["Sc", "3a", 0, 0, 0.5162], ["Co", "3a", 0, 0, 0.6345], ["Ni", "3a", 0, 0, 0.3188], ["Ni", "3a", 0, 0, 0.819], ["Ni", "9b", 0.1673, 0.8327, 0.4016], ["Ni", "9b", 0.1682, 0.8318, 0.9028]], "relaxed_in": "r²SCAN", "starting_structure": "a calculated one from the Alexandria database"}, "ground_state": {"method": "r²SCAN", "program": "dft", "energy_above_hull_meV_per_atom": 30}, "notes_on_the_results": {"notes": ["By their coarse meshes of k-points, the list's energies can be several meV off.", "The polarisation is averaged over about 0.1 eV, and is negative since it favours the minority spin.", "This is the lowest state found from seven collinear starts. The list's distances and energies, per Co, are from rougher runs with fewer k-points, on the structure relaxed from parallel spins. With the full k-points, and relaxed only where that promised a gain, the best other state of short period (spins opposed in none of the pairs at 4.77 Å and all at 8.30 Å) lies 10.6 meV per Co higher. An order that turns over less often, as with two layers up and two down, or unevenly, as with one spin in four, lies closer to parallel spins, at +4.9 meV per Co with the full k-points, but isn't counted as the best other state. The list leaves out further states, from +73 up."]}}